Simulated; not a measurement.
{"formula": "C10H22N2O", "space_group": "C2/c", "property": "electric field gradients and quadrupole couplings", "method": {"name": "r²SCAN+rVV10", "program": "dft", "known_error": "In our tests on 74 crystals, 83 quadrupole couplings of various elements lay typically 10% from the measured ones, and within 25% four times in five, though small ones can be far off."}, "notes": ["The gradients are for atoms at rest. Vzz is the tensor's principal value of largest size. A coupling is the size of eQVzz/h, for the isotope's tabulated quadrupole moment Q (Stone, IAEA, INDC(NDS)-0833, 2021). A site's number counts its element's sites in the structure's order.", "Our tests had no ²H, and no ¹⁴N in a molecule. Where water or a CH₃, NH₃ or NH₄ group turns, a measured coupling is an average, and can be far smaller.", "The remaining notes are on the crystal's structure and ground state.", "In a crystal of molecules, the gap in r²SCAN+rVV10 was typically 35 to 45% narrower than by G₀W₀ in our tests."], "values": {"sites": {"C1": {"Vzz_1e21_V_per_m2": 1.87, "asymmetry": 0.2}, "C2": {"Vzz_1e21_V_per_m2": -0.36, "asymmetry": 0.33}, "C3": {"Vzz_1e21_V_per_m2": 2.03, "asymmetry": 0.04}, "C4": {"Vzz_1e21_V_per_m2": -0.39, "asymmetry": 0.29}, "C5": {"Vzz_1e21_V_per_m2": 0.53, "asymmetry": 0.52}, "H1": {"Vzz_1e21_V_per_m2": 3.26, "asymmetry": 0.13, "isotope": "2H", "quadrupole_coupling_size_MHz": 0.225, "highest_NQR_line_MHz": 0.176}, "H2": {"Vzz_1e21_V_per_m2": 2.51, "asymmetry": 0.03, "isotope": "2H", "quadrupole_coupling_size_MHz": 0.173, "highest_NQR_line_MHz": 0.131}, "H3": {"Vzz_1e21_V_per_m2": 3.36, "asymmetry": 0.15, "isotope": "2H", "quadrupole_coupling_size_MHz": 0.232, "highest_NQR_line_MHz": 0.183}, "H4": {"Vzz_1e21_V_per_m2": 2.67, "asymmetry": 0.01, "isotope": "2H", "quadrupole_coupling_size_MHz": 0.184, "highest_NQR_line_MHz": 0.139}, "H5": {"Vzz_1e21_V_per_m2": 2.55, "asymmetry": 0.03, "isotope": "2H", "quadrupole_coupling_size_MHz": 0.176, "highest_NQR_line_MHz": 0.133}, "H6": {"Vzz_1e21_V_per_m2": 2.72, "asymmetry": 0.02, "isotope": "2H", "quadrupole_coupling_size_MHz": 0.188, "highest_NQR_line_MHz": 0.142}, "H7": {"Vzz_1e21_V_per_m2": 2.71, "asymmetry": 0.02, "isotope": "2H", "quadrupole_coupling_size_MHz": 0.187, "highest_NQR_line_MHz": 0.141}, "H8": {"Vzz_1e21_V_per_m2": 2.71, "asymmetry": 0.03, "isotope": "2H", "quadrupole_coupling_size_MHz": 0.187, "highest_NQR_line_MHz": 0.141}, "H9": {"Vzz_1e21_V_per_m2": 2.81, "asymmetry": 0.03, "isotope": "2H", "quadrupole_coupling_size_MHz": 0.194, "highest_NQR_line_MHz": 0.147}, "H10": {"Vzz_1e21_V_per_m2": 2.83, "asymmetry": 0.03, "isotope": "2H", "quadrupole_coupling_size_MHz": 0.196, "highest_NQR_line_MHz": 0.148}, "H11": {"Vzz_1e21_V_per_m2": 2.77, "asymmetry": 0.02, "isotope": "2H", "quadrupole_coupling_size_MHz": 0.191, "highest_NQR_line_MHz": 0.144}, "O": {"Vzz_1e21_V_per_m2": -13.1, "asymmetry": 0.77, "isotope": "17O", "quadrupole_coupling_size_MHz": 8.1, "highest_NQR_line_MHz": 2.23}, "N": {"Vzz_1e21_V_per_m2": -9.46, "asymmetry": 0.13, "Vzz_axis": "at 69° to the line to its nearest atom, an H", "isotope": "14N", "quadrupole_coupling_size_MHz": 4.68, "highest_NQR_line_MHz": 3.66}}}, "structure": {"cell": {"a": 15.426, "b": 4.912, "c": 13.588, "beta": 91.56}, "sites": [["C", "8f", 0.0172, 0.3736, 0.0268], ["C", "8f", 0.1129, 0.4076, 0.0532], ["C", "8f", 0.1251, 0.277, 0.4085], ["C", "8f", 0.1638, 0.477, 0.962], ["C", "8f", 0.1721, 0.2138, 0.3147], ["H", "8f", 0.0165, 0.3566, 0.8026], ["H", "8f", 0.0092, 0.2019, 0.9745], ["H", "8f", 0.0081, 0.1729, 0.3449], ["H", "8f", 0.1191, 0.4271, 0.6073], ["H", "8f", 0.1306, 0.1013, 0.4591], ["H", "8f", 0.1382, 0.2231, 0.0892], ["H", "8f", 0.143, 0.0392, 0.2764], ["H", "8f", 0.1633, 0.305, 0.9105], ["H", "8f", 0.1686, 0.3895, 0.2655], ["H", "8f", 0.2403, 0.1693, 0.3311], ["H", "8f", 0.2317, 0.4818, 0.482], ["O", "4e", 0, 0.7733, 0.25], ["N", "8f", 0.0332, 0.3311, 0.3851]], "relaxed_in": "r²SCAN+rVV10", "starting_structure": "a measured one from the Crystallography Open Database"}, "ground_state": {"method": "r²SCAN+rVV10", "program": "dft", "energy_above_hull_meV_per_atom": 65, "magnetic_order": "none"}, "notes_on_the_results": {"notes": ["Among the atoms of N, Vzz lies along 2 different directions.", "By Löwdin's projections, N's p orbital along the axis of Vzz holds 1.68 electrons, and the two across it 1.20 each on average. These counts move charge from anions to cations, so they compare only between sites with like neighbours, and to about 0.03 electron. In our tests such counts followed large changes of a gradient, but not always those of about 10%.", "The remaining notes are on the crystal's structure and ground state.", "Its volume ends 7% smaller than in the measured structure from which it began. The calculation leaves out thermal and zero-point expansion."]}, "run_times": {"this_property": ["r²SCAN+rVV10 single point with electric field gradients (70 atoms, 80 k-points): 16 s on 16 vCPUs (AMD EPYC).", "r²SCAN+rVV10 single point (70 atoms, 80 k-points): 20 s on 16 vCPUs (AMD EPYC).", "Together these used 9.6 vCPU-minutes."]}}